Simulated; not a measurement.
{"formula": "TaGeSi", "space_group": "P3_212", "property": "optical response and colour of a metal", "method": {"name": "r²SCAN", "program": "dft", "known_error": "In our tests on 21 metals, its reflectance near 633 nm missed the measured one by 4 percentage points in the median, but by 19 to 28 in copper, TiN and AuAl₂, and in an earlier test by 38 in VN."}, "notes": ["The spectrum is that of independent particles, without local fields or spin–orbit coupling. The free electrons' damping isn't calculated, but taken as 0.1 eV. The transitions between bands are smeared by 0.1 eV, and their lifetimes, which would smooth peaks and dips, are left out.", "A reflectance is a flat surface's at normal incidence, and the colour is that of its mirror reflection in daylight. They and ε are means over polarisations. The film is free-standing and has that mean ε, and the sunlight is AM1.5G. The sphere is far smaller than the wavelength, and a value for a range is a mean over photon energy.", "The lowest plasmon is taken as the first energy at which ε₁ rises through zero with an ε₂ under 2, or under 5 if that zero is sharp. The strongest peak of energy loss can lie far higher. Over 8 eV ε₁ often grazes zero, so the plasmon can be many eV wide, and another zero could have counted. Its energy hasn't been tested against measurement."], "values": {"unscreened_plasma_energy_of_free_electrons_eV": 3.65, "least_unscreened_plasma_energy_over_polarisations_eV": 3.45, "polarisation_of_plasmon_and_onset": "along c", "lowest_plasmon_eV": 20.3, "interband_onset_eV": null, "reflectance_percent": {"450 nm": 54, "550 nm": 56, "633 nm": 50, "650 nm": 49}, "permittivity_at_633_nm": {"ε1": 23, "ε2": 19}, "interband_ε2": {"0.5 eV": 36, "0.75 eV": 20, "1 eV": 16, "1.25 eV": 22, "1.5 eV": 17, "2 eV": 20, "3 eV": 24, "5 eV": 19}, "colour_CIELAB": {"L*": 79, "a*": -4, "b*": 0, "C*": 4}, "sunlight_absorbed_by_an_opaque_piece_percent": 48, "daylight_through_a_10_nm_film_percent": 14, "width_of_hyperbolic_range_eV": 0.0, "absorption_of_a_small_sphere_in_water_um2_per_um3": {"400 to 700 nm": 6.8, "700 to 1350 nm": 3.7}, "mean_interband_ε2_from_800_to_2500_nm": 20}, "structure": {"cell": {"a": 4.873, "c": 6.654}, "sites": [["Ta", "3a", 0.1643, 0.8357, "2/3"], ["Ge", "3a", 0.5051, 0.4949, "2/3"], ["Si", "3a", 0.8271, 0.1729, "2/3"]], "relaxed_in": "r²SCAN", "starting_structure": "a calculated one from the Materials Project"}, "ground_state": {"method": "r²SCAN", "program": "dft", "energy_above_hull_meV_per_atom": 84, "magnetic_order": "none"}, "notes_on_the_results": {"notes": ["The free electrons' plasma energy is 3.65 eV (3.5 across c and 4.0 along c). The plasmon is given for light polarised along c, where the crystal conducts best. That polarisation's ε₁ first rises through zero at 0.83 eV, but with an ε₂ of 19 that is too damped to count as a plasmon. The lowest zero that is sharp, or has little loss, is the plasmon at 20.30 eV.", "Up to 8 eV, the mean ε₂ of the transitions between bands has local peaks of 22 at 1.2 eV and 32 at 2.4 eV. For light polarised along c, the ε₂ of the transitions between bands is already over 1 at 0.3 eV, the lowest energy that is looked at, so no onset is given. A clear window, in which it stays under 1 just above the plasmon, is looked for only where the plasmon lies under 5 eV.", "At 633 nm, depending on the polarisation, it reflects 52% across c and 46% along c, a contrast of 6 points.", "Between 0.5 and 5 eV, a small sphere of it in water absorbs with its most prominent peak at 0.84 eV, where its cross-section for each volume is 4.3 μm² per μm³ and ε is 0.44 + 18i for the polarisation that absorbs most. By 5 eV that cross-section has risen further, to 26. The sphere's plasmon needs ε₁ near −3.5 and a small ε₂.", "From 3.57 eV to 4.55 eV, ε₁ is negative for one polarisation and positive for another, and that is the widest of several such stretches. But to count as hyperbolic it has to be larger in size than ε₂ in both, and no such range is 0.05 eV wide. Within that stretch it comes nearest at 3.84 eV, where ε is −2.6 + 19i across c and 8.7 + 18i along c."]}, "run_times": {"this_property": ["r²SCAN single point with independent-particle optics (9 atoms, 567 k-points, 104 bands, k·p interpolation between the k-points): 96 s on 4 vCPUs (Intel Xeon)."]}}